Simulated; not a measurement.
{"formula": "Fe2TeSe", "space_group": "P4mm", "property": "effective masses", "method": {"name": "r²SCAN+rVV10 without spin–orbit coupling or phonons, as the bare bands' conductivity masses, averaged over each edge's carriers at 300 K", "program": "The DFT code and BoltzTraP2 26.3.1", "known_error": "Our tests don't cover masses that fail their checks, or that are from a gap under 0.1 eV."}, "notes": ["Carrier masses, by BoltzTraP2 on the DFT code's bands in r²SCAN+rVV10 without spin–orbit coupling, whose gap is 0.08 eV. They are averaged over the carriers in all of a band edge's valleys at 300 K, with one relaxation time. The figures in these notes are only a guide, and aren't given as values.", "The remaining notes are on the crystal's structure and ground state.", "In square sheets of Fe in tetrahedra, r²SCAN gives moments that are too large, and often a gap. Real crystals with such sheets are mostly metals, with smaller moments or, as in FeSe and LiFeAs, no magnetic order.", "r²SCAN+rVV10 can choose the wrong magnetic order, or give one to a crystal that really has none."], "caution": "Some of these results are doubtful; see the notes after them.", "structure": {"cell": {"a": 5.469, "c": 6.096}, "sites": [["Fe", "4d", 0.2671, 0.2671, 0.6122], ["Te", "1a", 0, 0, 0.3409], ["Te", "1b", 0.5, 0.5, 0.2918], ["Se", "2c", 0.5, 0, 0.8534]], "relaxed_in": "r²SCAN+rVV10", "starting_structure": "a calculated one from the Alexandria database"}, "values": {"electron_mass_mₑ": null, "hole_mass_mₑ": null}, "ground_state": {"method": "r²SCAN+rVV10", "program": "dft", "energy_above_hull_meV_per_atom": 0, "magnetic_order": "antiferromagnetic"}, "notes_on_the_results": {"notes": ["Electrons: 1.00 mₑ in the ab plane and 3.12 along c, with a harmonic mean of 1.29. Their density-of-states mass, with all bands and valleys, is 1.35 mₑ. At the edge's own wavevector, the next band of its spin lies 0.22 eV higher. Among the states within 0.1 eV of the edge, that vertical distance falls to about 0.06 eV.", "Holes: 0.54 mₑ in the ab plane and 41.7 along c, with a harmonic mean of 0.81. Their density-of-states mass, with all bands and valleys, is 2.94 mₑ. Two bands of one spin meet at the edge, to within 5 meV.", "The magnetic cell is twice as large as the crystal's primitive cell. That folds the bands, so the next band can be the same one, brought from another wavevector.", "With a gap under 0.1 eV the masses are unsure, since a slight error in the levels could close it, or change a light mass greatly.", "The remaining notes are on the crystal's structure and ground state.", "The crystal's relaxation began in space group P4mm with 4 atoms in the primitive cell, and didn't keep that symmetry."]}, "run_times": {"this_property": ["r²SCAN+rVV10 single point with band energies, 7 runs (16 atoms, 784 k-points, spin-polarised): from 37 s (bands at 1 k-point) to 3.1 min (bands at 320 k-points) on 16 vCPUs (AMD EPYC), summing to 13 min.", "BoltzTraP2, band interpolation and Boltzmann transport (16 atoms, 10 bands, 617 irreducible k-points): 11 s on 4 vCPUs (AMD EPYC).", "Together these used 3.4 vCPU-hours."]}}